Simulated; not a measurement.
{"series": "A free film of layered hexagonal (P6₃/mmc) ZnO with (0001) faces, at its crystal's own lattice, bare", "what_changes": "the thickness", "about": "These values are gathered from the members' own records, and the series may have further members that aren't given here. A pair of members is compared in the methods that have both. The methods disagree on it if two put it in opposite orders, each by more than any stated margin, and it's otherwise too close to tell if one is within that margin. Signs are counted likewise. A percentage is null where the mean size is within the margin. Agreement between methods doesn't show that they're right.", "quantities": [{"quantity": "the mean surface energy of its two faces, in J/m²", "methods_and_checks": ["Single points, in VASP unless another code is named, on r²SCAN+rVV10 structures that the learned potential PET-MAD searched, at 0 K with static nuclei. One-shot HSE06 is HSE06's energy and levels on r²SCAN+rVV10's orbitals, without self-consistency. r²SCAN+rVV10's bare surface energies, as means over Wulff shapes, against 17 measured on oxides, nearly all by calorimetry on powders: 28% off on average (our mark is 25%), and 7 are too large in size; the changes between them are 79% off (mark 50%), and 37 of 49 go the right way. This missed our marks. The measurements disagree too: monoclinic ZrO2 has 3.45 J/m² by its heat of solution (Radha et al., 2009), and 1.93 by that of adsorbing water (Drazin and Castro, 2015). r²SCAN+rVV10's shifts of the outer atoms, against 18 from diffraction on TiO2, Al2O3, MgO and ZnO: 64% off on average (our mark is 40%), and 12 are too large in size; 16 of 18 have the right sign. This missed our marks. A search with twice the effort, from another seed, found a lower form, by over 0.02 J/m², in 0 of 40 bare films that keep their phase. The largest gain was 0.00 J/m², or 0% of their mean surface energy. The records give the forms so found, but a film with no such start may have missed as much."], "members": [{"member": "4 layers", "r²SCAN+rVV10": 0.736, "r²SCAN": 0.54, "PBEsol": 0.468, "LDA": 0.656, "one-shot HSE06": 0.377, "HSE06": 0.376}, {"member": "5 layers", "r²SCAN+rVV10": 0.738, "r²SCAN": 0.54, "PBEsol": 0.468, "LDA": 0.653, "one-shot HSE06": 0.377, "HSE06": 0.377}, {"member": "6 layers", "r²SCAN+rVV10": 0.738, "r²SCAN": 0.539, "PBEsol": 0.467, "LDA": 0.652, "one-shot HSE06": 0.377, "HSE06": 0.377}, {"member": "8 layers", "r²SCAN+rVV10": 0.737, "r²SCAN": 0.537, "PBEsol": 0.465, "LDA": 0.653, "one-shot HSE06": 0.374}, {"member": "10 layers", "r²SCAN+rVV10": 0.735, "r²SCAN": 0.536, "PBEsol": 0.466, "LDA": 0.647, "one-shot HSE06": 0.378}], "agreement": {"margin": 0.02, "all methods": {"on_each_member's_sign": {"agree": 5, "disagree": 0}, "on_each_pair's_order": {"agree": 0, "disagree": 0, "too_close_to_tell": 10}}, "r²SCAN against r²SCAN+rVV10": {"on_each_member's_sign": {"agree": 5, "disagree": 0}, "on_each_pair's_order": {"agree": 0, "disagree": 0, "too_close_to_tell": 10}, "mean_difference": -0.198, "mean_absolute_difference_as_percent_of_the_mean_size": 26.9, "mean_absolute_difference_in_changes_between_members_as_percent_of_their_mean_size": null}, "PBEsol against r²SCAN+rVV10": {"on_each_member's_sign": {"agree": 5, "disagree": 0}, "on_each_pair's_order": {"agree": 0, "disagree": 0, "too_close_to_tell": 10}, "mean_difference": -0.27, "mean_absolute_difference_as_percent_of_the_mean_size": 36.6, "mean_absolute_difference_in_changes_between_members_as_percent_of_their_mean_size": null}, "LDA against r²SCAN+rVV10": {"on_each_member's_sign": {"agree": 5, "disagree": 0}, "on_each_pair's_order": {"agree": 0, "disagree": 0, "too_close_to_tell": 10}, "mean_difference": -0.0846, "mean_absolute_difference_as_percent_of_the_mean_size": 11.5, "mean_absolute_difference_in_changes_between_members_as_percent_of_their_mean_size": null}, "one-shot HSE06 against r²SCAN+rVV10": {"on_each_member's_sign": {"agree": 5, "disagree": 0}, "on_each_pair's_order": {"agree": 0, "disagree": 0, "too_close_to_tell": 10}, "mean_difference": -0.36, "mean_absolute_difference_as_percent_of_the_mean_size": 48.9, "mean_absolute_difference_in_changes_between_members_as_percent_of_their_mean_size": null}, "HSE06 against r²SCAN+rVV10": {"on_each_member's_sign": {"agree": 3, "disagree": 0}, "on_each_pair's_order": {"agree": 0, "disagree": 0, "too_close_to_tell": 3}, "mean_difference": -0.361, "mean_absolute_difference_as_percent_of_the_mean_size": 48.9, "mean_absolute_difference_in_changes_between_members_as_percent_of_their_mean_size": null}}}, {"quantity": "the film's energy over the compound's usual crystal, in meV per cation", "methods_and_checks": ["Single points, in VASP unless another code is named, on r²SCAN+rVV10 structures that the learned potential PET-MAD searched, at 0 K with static nuclei. One-shot HSE06 is HSE06's energy and levels on r²SCAN+rVV10's orbitals, without self-consistency. r²SCAN+rVV10's bare surface energies, as means over Wulff shapes, against 17 measured on oxides, nearly all by calorimetry on powders: 28% off on average (our mark is 25%), and 7 are too large in size; the changes between them are 79% off (mark 50%), and 37 of 49 go the right way. This missed our marks. The measurements disagree too: monoclinic ZrO2 has 3.45 J/m² by its heat of solution (Radha et al., 2009), and 1.93 by that of adsorbing water (Drazin and Castro, 2015). r²SCAN+rVV10's shifts of the outer atoms, against 18 from diffraction on TiO2, Al2O3, MgO and ZnO: 64% off on average (our mark is 40%), and 12 are too large in size; 16 of 18 have the right sign. This missed our marks. A search with twice the effort, from another seed, found a lower form, by over 0.02 J/m², in 0 of 40 bare films that keep their phase. The largest gain was 0.00 J/m², or 0% of their mean surface energy. The records give the forms so found, but a film with no such start may have missed as much."], "members": [{"member": "4 layers", "r²SCAN+rVV10": 339.1, "r²SCAN": 288.7, "PBEsol": 270.3, "LDA": 330.7, "one-shot HSE06": 249.1, "HSE06": 250.9}, {"member": "5 layers", "r²SCAN+rVV10": 293.2, "r²SCAN": 254.8, "PBEsol": 240.8, "LDA": 288.6, "one-shot HSE06": 225.5, "HSE06": 227.4}, {"member": "6 layers", "r²SCAN+rVV10": 262.2, "r²SCAN": 231.9, "PBEsol": 221.0, "LDA": 260.9, "one-shot HSE06": 209.5, "HSE06": 211.4}, {"member": "8 layers", "r²SCAN+rVV10": 223.2, "r²SCAN": 203.1, "PBEsol": 196.0, "LDA": 226.8, "one-shot HSE06": 189.2}, {"member": "10 layers", "r²SCAN+rVV10": 199.7, "r²SCAN": 186.1, "PBEsol": 181.6, "LDA": 205.4, "one-shot HSE06": 177.9}], "agreement": {"margin": 3.0, "all methods": {"on_each_member's_sign": {"agree": 5, "disagree": 0}, "on_each_pair's_order": {"agree": 10, "disagree": 0}}, "r²SCAN against r²SCAN+rVV10": {"on_each_member's_sign": {"agree": 5, "disagree": 0}, "on_each_pair's_order": {"agree": 10, "disagree": 0}, "mean_difference": -30.6, "mean_absolute_difference_as_percent_of_the_mean_size": 11.6, "mean_absolute_difference_in_changes_between_members_as_percent_of_their_mean_size": 26.3}, "PBEsol against r²SCAN+rVV10": {"on_each_member's_sign": {"agree": 5, "disagree": 0}, "on_each_pair's_order": {"agree": 10, "disagree": 0}, "mean_difference": -41.5, "mean_absolute_difference_as_percent_of_the_mean_size": 15.8, "mean_absolute_difference_in_changes_between_members_as_percent_of_their_mean_size": 36.3}, "LDA against r²SCAN+rVV10": {"on_each_member's_sign": {"agree": 5, "disagree": 0}, "on_each_pair's_order": {"agree": 10, "disagree": 0}, "mean_difference": -1.0, "mean_absolute_difference_as_percent_of_the_mean_size": 1.8, "mean_absolute_difference_in_changes_between_members_as_percent_of_their_mean_size": 10.4}, "one-shot HSE06 against r²SCAN+rVV10": {"on_each_member's_sign": {"agree": 5, "disagree": 0}, "on_each_pair's_order": {"agree": 10, "disagree": 0}, "mean_difference": -53.2, "mean_absolute_difference_as_percent_of_the_mean_size": 20.2, "mean_absolute_difference_in_changes_between_members_as_percent_of_their_mean_size": 48.8}, "HSE06 against r²SCAN+rVV10": {"on_each_member's_sign": {"agree": 3, "disagree": 0}, "on_each_pair's_order": {"agree": 3, "disagree": 0}, "mean_difference": -68.3, "mean_absolute_difference_as_percent_of_the_mean_size": 22.9, "mean_absolute_difference_in_changes_between_members_as_percent_of_their_mean_size": 48.6}}}, {"quantity": "the film's gap, in eV", "methods_and_checks": ["Single points, in VASP unless another code is named, on r²SCAN+rVV10 structures that the learned potential PET-MAD searched, at 0 K with static nuclei. One-shot HSE06 is HSE06's energy and levels on r²SCAN+rVV10's orbitals, without self-consistency. The crystals' ionisation energies in HSE06, one-shot or self-consistent, against 9 from photoemission on oxides and GaN: 7% off on average (our mark is 10%), and 3 are too large in size; the changes between them are 71% off (mark 50%), and 24 of 27 go the right way. This missed our marks. A search with twice the effort, from another seed, found a lower form, by over 0.02 J/m², in 0 of 40 bare films that keep their phase. The largest gain was 0.00 J/m², or 0% of their mean surface energy. The records give the forms so found, but a film with no such start may have missed as much. One-shot gaps are wider than self-consistent ones by 10% in TiO2, 32% in CeO2, and within 5% of them in our other compounds that had both."], "members": [{"member": "4 layers", "r²SCAN+rVV10": 1.69, "one-shot HSE06": 3.05, "HSE06": 2.97}, {"member": "5 layers", "r²SCAN+rVV10": 1.66, "one-shot HSE06": 3.02, "HSE06": 2.94}, {"member": "6 layers", "r²SCAN+rVV10": 1.63, "one-shot HSE06": 2.99, "HSE06": 2.92}, {"member": "8 layers", "r²SCAN+rVV10": 1.58, "one-shot HSE06": 2.95}, {"member": "10 layers", "r²SCAN+rVV10": 1.57, "one-shot HSE06": 2.91}], "agreement": {"margin": 0.05, "all methods": {"on_each_member's_sign": {"agree": 5, "disagree": 0}, "on_each_pair's_order": {"agree": 5, "disagree": 0, "too_close_to_tell": 5}}, "one-shot HSE06 against r²SCAN+rVV10": {"on_each_member's_sign": {"agree": 5, "disagree": 0}, "on_each_pair's_order": {"agree": 6, "disagree": 0, "too_close_to_tell": 4}, "mean_difference": 1.36, "mean_absolute_difference_as_percent_of_the_mean_size": 83.5, "mean_absolute_difference_in_changes_between_members_as_percent_of_their_mean_size": 18.8}, "HSE06 against r²SCAN+rVV10": {"on_each_member's_sign": {"agree": 3, "disagree": 0}, "on_each_pair's_order": {"agree": 0, "disagree": 0, "too_close_to_tell": 3}, "mean_difference": 1.28, "mean_absolute_difference_as_percent_of_the_mean_size": 77.3, "mean_absolute_difference_in_changes_between_members_as_percent_of_their_mean_size": null}}}, {"quantity": "the crystal's ionisation energy through the film's faces, as their mean, in eV", "methods_and_checks": ["Single points, in VASP unless another code is named, on r²SCAN+rVV10 structures that the learned potential PET-MAD searched, at 0 K with static nuclei. One-shot HSE06 is HSE06's energy and levels on r²SCAN+rVV10's orbitals, without self-consistency. The crystals' ionisation energies in HSE06, one-shot or self-consistent, against 9 from photoemission on oxides and GaN: 7% off on average (our mark is 10%), and 3 are too large in size; the changes between them are 71% off (mark 50%), and 24 of 27 go the right way. This missed our marks. A search with twice the effort, from another seed, found a lower form, by over 0.02 J/m², in 0 of 40 bare films that keep their phase. The largest gain was 0.00 J/m², or 0% of their mean surface energy. The records give the forms so found, but a film with no such start may have missed as much. One-shot gaps are wider than self-consistent ones by 10% in TiO2, 32% in CeO2, and within 5% of them in our other compounds that had both."], "members": [{"member": "4 layers", "r²SCAN+rVV10": 5.71, "one-shot HSE06": 6.7, "HSE06": 6.39}, {"member": "5 layers", "r²SCAN+rVV10": 5.69, "one-shot HSE06": 6.69, "HSE06": 6.36}, {"member": "6 layers", "r²SCAN+rVV10": 5.68, "one-shot HSE06": 6.68, "HSE06": 6.36}, {"member": "8 layers", "r²SCAN+rVV10": 5.69, "one-shot HSE06": 6.69}, {"member": "10 layers", "r²SCAN+rVV10": 5.7, "one-shot HSE06": 6.69}], "agreement": {"margin": 0.05, "all methods": {"on_each_member's_sign": {"agree": 5, "disagree": 0}, "on_each_pair's_order": {"agree": 0, "disagree": 0, "too_close_to_tell": 10}}, "one-shot HSE06 against r²SCAN+rVV10": {"on_each_member's_sign": {"agree": 5, "disagree": 0}, "on_each_pair's_order": {"agree": 0, "disagree": 0, "too_close_to_tell": 10}, "mean_difference": 0.996, "mean_absolute_difference_as_percent_of_the_mean_size": 17.5, "mean_absolute_difference_in_changes_between_members_as_percent_of_their_mean_size": null}, "HSE06 against r²SCAN+rVV10": {"on_each_member's_sign": {"agree": 3, "disagree": 0}, "on_each_pair's_order": {"agree": 0, "disagree": 0, "too_close_to_tell": 3}, "mean_difference": 0.677, "mean_absolute_difference_as_percent_of_the_mean_size": 11.9, "mean_absolute_difference_in_changes_between_members_as_percent_of_their_mean_size": null}}}, {"quantity": "the mean surface stress, in N/m", "methods_and_checks": ["Single points, in VASP unless another code is named, on r²SCAN+rVV10 structures that the learned potential PET-MAD searched, at 0 K with static nuclei. One-shot HSE06 is HSE06's energy and levels on r²SCAN+rVV10's orbitals, without self-consistency. It hasn't been checked against measurements. A search with twice the effort, from another seed, found a lower form, by over 0.02 J/m², in 0 of 40 bare films that keep their phase. The largest gain was 0.00 J/m², or 0% of their mean surface energy. The records give the forms so found, but a film with no such start may have missed as much."], "members": [{"member": "4 layers", "r²SCAN+rVV10": 2.93}, {"member": "5 layers", "r²SCAN+rVV10": 2.85}, {"member": "6 layers", "r²SCAN+rVV10": 2.84}, {"member": "8 layers", "r²SCAN+rVV10": 2.94}, {"member": "10 layers", "r²SCAN+rVV10": 2.71}]}]}